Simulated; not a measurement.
{"formula": "CuPdIrS4", "space_group": "Imma", "property": "electric field gradients and quadrupole couplings", "method": {"name": "r²SCAN", "program": "dft", "known_error": "These runs use's own PAW data, which differ from the ground state's."}, "notes": ["The gradients are for atoms at rest. Vzz is the tensor's principal value of largest size. A coupling is the size of eQVzz/h, for the isotope's tabulated quadrupole moment Q (Stone, IAEA, INDC(NDS)-0833, 2021). A site's number counts its element's sites in the structure's order.", "Spin–orbit coupling is left out, which can move the gradients at and beside Ir. In our tests it moved some heavy elements' by next to nothing, and Bi's in Bi₂Se₃ by over half.", "The remaining notes are on the crystal's structure and ground state.", "r²SCAN puts Cu's and Ag's filled d levels too high, so such a compound's gap is typically 0.6 to 1.1 eV too narrow, and can close."], "caution": "Some of these results are doubtful; see the notes after them.", "values": {"sites": {"Cu": {"Vzz_1e21_V_per_m2": -0.91, "asymmetry": 0.74, "isotope": "63Cu", "quadrupole_coupling_size_MHz": 4.85, "highest_NQR_line_MHz": 2.64}, "Pd": {"Vzz_1e21_V_per_m2": null}, "Ir": {"Vzz_1e21_V_per_m2": -11.2, "asymmetry": 0.13, "Vzz_axis": "at 47° to its shortest bond (to S)", "isotope": "191Ir", "quadrupole_coupling_size_MHz": 220, "highest_NQR_line_MHz": 110}, "S1": {"Vzz_1e21_V_per_m2": -2.84, "asymmetry": 0.07, "isotope": "33S", "quadrupole_coupling_size_MHz": 4.76, "highest_NQR_line_MHz": 2.38}, "S2": {"Vzz_1e21_V_per_m2": 3.83, "asymmetry": 0.48, "isotope": "33S", "quadrupole_coupling_size_MHz": 6.42, "highest_NQR_line_MHz": 3.33}}}, "structure": {"cell": {"a": 6.979, "b": 7.039, "c": 9.87}, "sites": [["Cu", "4e", 0, 0.25, 0.6256], ["Pd", "4c", 0.25, 0.25, 0.25], ["Ir", "4a", 0, 0, 0], ["S", "8h", 0, 0.0157, 0.2396], ["S", "8i", 0.2273, 0.25, 0.0066]], "relaxed_in": "r²SCAN", "starting_structure": "a calculated one from the Alexandria database"}, "ground_state": {"method": "r²SCAN", "program": "dft", "energy_above_hull_meV_per_atom": 25, "magnetic_order": "none"}, "notes_on_the_results": {"notes": ["In 10²¹ V/m², Vzz comes out as −4.24 (asymmetry 0.27) at Pd. That isn't given as a value, since it's what is left of large parts that cancel, on which our codes have disagreed.", "Among the atoms of Ir, Vzz lies along 2 different directions.", "By Löwdin's projections in the DFT code, Ir's d orbitals hold 7.80 electrons, and dxy + dx²−y² − (dxz + dyz)/2 − dz² is −0.05, with z along the axis of Vzz. These counts move charge from anions to cations, so they compare only between sites with like neighbours, and to about 0.03 electron. A positive imbalance makes Vzz more positive, but uneven p orbitals, which aren't counted, often outweigh it.", "The gradient at Ir is less sure than the known error says.", "At Cu, S1 and S2, a coarser mesh of k-points may change the gradient by up to a quarter, or by 0.04 × 10²¹ V/m² where it is small."]}, "run_times": {"this_property": ["r²SCAN single point with electric field gradients (14 atoms, 9×9×9 k-mesh): 84 s on 4 vCPUs (Intel Xeon).", "r²SCAN single point with electric field gradients on a coarser k-mesh as a check (14 atoms, 7×7×7 k-mesh): 55 s on 4 vCPUs (Intel Xeon).", "r²SCAN single point (14 atoms, 7×7×7 k-mesh): 13 s on 16 vCPUs (AMD EPYC).", "Together these used 13 vCPU-minutes."]}}